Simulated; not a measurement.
{"formula": "C30H30O6S2", "space_group": "C2", "property": "refractive index and optical absorption", "method": {"name": "r²SCAN+rVV10 by independent particles, moved to HSE06's gap, without excitons, local fields, phonons or spin–orbit coupling", "program": "dft", "known_error": "In our tests on three crystals of molecules or rare-gas atoms the refractive index was 6 to 9% too high, partly because their relaxed cells are denser than the measured ones."}, "notes": ["Local fields, which are strong in a molecule or a molecular ion, would lower the index most along its bonds, and can halve the birefringence, though they hardly changed a carbonate's.", "The onsets rest on HSE06's gap, which is too narrow in such crystals, and leave out excitons, which lower a real edge and so take back much of that error, or reverse it. In our two tests, that gap lay 0.3 and 0.4 eV above the measured edge of absorption.", "Coordinates of k are in the reciprocal axes of the conventional cell.", "The remaining notes are on the crystal's structure and ground state.", "In a crystal of molecules, the gap in r²SCAN+rVV10 was typically 35 to 45% narrower than by G₀W₀ in our tests."], "values": {"refractive_index_at_long_wavelengths": 1.77, "electronic_permittivity": 3.14, "refractive_index_at_589_nm": 1.81, "refractive_index_at_589_nm_by_polarisation": {"at 21° from c": 1.73, "along b": 1.83, "at 44° from a": 1.88}, "birefringence_at_long_wavelengths": 0.133, "birefringence_at_589_nm": 0.145, "abbe_number": 24, "onset_of_direct_absorption_at_1_per_μm_eV": 4.5, "onset_above_band_gap_eV": 0.04, "onset_of_direct_absorption_at_10_per_μm_eV": 4.64, "direct_absorption_at_589_nm_per_μm": 0, "efficiency_of_an_ideal_solar_cell_0.5_μm_thick_by_direct_absorption_percent": 0.0}, "structure": {"cell": {"a": 13.338, "b": 10.457, "c": 9.907, "beta": 113.39}, "sites": [["C", "4c", 0.0594, 0.0107, 0.0447], ["C", "4c", 0.0704, 0.742, 0.3758], ["C", "4c", 0.0828, 0.8524, 0.7838], ["C", "4c", 0.111, 0.1061, 0.1478], ["C", "4c", 0.1227, 0.9104, 0.0276], ["C", "4c", 0.1432, 0.4898, 0.1896], ["C", "4c", 0.1623, 0.3836, 0.4266], ["C", "4c", 0.1754, 0.5791, 0.1109], ["C", "4c", 0.171, 0.1374, 0.6659], ["C", "4c", 0.2018, 0.4741, 0.3412], ["C", "4c", 0.223, 0.1016, 0.2312], ["C", "4c", 0.2044, 0.0479, 0.5886], ["C", "4c", 0.2149, 0.5, 0.7833], ["C", "4c", 0.2336, 0.9043, 0.1162], ["C", "4c", 0.2324, 0.1539, 0.8151], ["H", "4c", 0.0332, 0.9391, 0.7429], ["H", "4c", 0.0615, 0.1839, 0.1603], ["H", "4c", 0.1048, 0.823, 0.4496], ["H", "4c", 0.0837, 0.4156, 0.4253], ["H", "4c", 0.0901, 0.6542, 0.4399], ["H", "4c", 0.0705, 0.4324, 0.1342], ["H", "4c", 0.1038, 0.738, 0.2914], ["H", "4c", 0.0983, 0.1951, 0.612], ["H", "4c", 0.1285, 0.5922, -0.0058], ["H", "4c", 0.1274, 0.4951, 0.7204], ["H", "4c", 0.1471, 0.2883, 0.378], ["H", "4c", 0.1681, 0.8702, 0.8024], ["H", "4c", 0.1582, 0.0371, 0.471], ["H", "4c", 0.22, 0.3762, 0.5407], ["H", "4c", 0.2631, 0.1781, 0.3073], ["O", "4c", 0.0459, 0.7514, 0.689], ["O", "4c", 0.072, 0.3035, 0.8163], ["O", "4c", 0.0775, 0.8176, 0.923], ["S", "4c", 0.1886, 0.2737, 0.9115]], "relaxed_in": "r²SCAN+rVV10", "starting_structure": "a measured one from the Crystallography Open Database"}, "ground_state": {"method": "r²SCAN+rVV10", "program": "dft", "energy_above_hull_meV_per_atom": 228, "magnetic_order": "none"}, "notes_on_the_results": {"notes": ["Every transition is moved up by 0.90 eV, which makes the least direct gap 4.50 eV, as in HSE06. The band gap in HSE06 is 4.45 eV, and without phonons nothing is absorbed between the two.", "The transition across r²SCAN+rVV10's least direct gap, at the zone-boundary point k = (1, 0, 0), is forbidden or nearly so: its Kane energy 2|p|²/m is under 0.01 eV. The first transition at that point whose mean Kane energy is 1 eV or more lies 0.72 eV higher.", "Some polarisation reaches 1 per μm at 4.50 eV, and at 4.61 eV all of them do, a spread of 0.11 eV. The first polarisation lies along b and the last at 44° from c, 90° apart.", "Up to 11 eV, the mean ε₂, smoothed by 0.1 eV, has peaks of 3.8 at 5.3 eV and 4.6 at 6.1 eV.", "The remaining notes are on the crystal's structure and ground state.", "Its volume ends 9% smaller than in the measured structure from which it began. The calculation leaves out thermal and zero-point expansion."]}, "run_times": {"this_property": ["HSE06 single point with band energies (68 atoms, 9 k-points, bands at 6 k-points): 80 s on 16 vCPUs (Intel Xeon).", "r²SCAN+rVV10 single point with independent-particle optics (68 atoms, 32 k-points, 257 bands, k·p interpolation between the k-points): 29 s on 16 vCPUs (AMD EPYC).", "r²SCAN+rVV10 single point with independent-particle optics (68 atoms, 32 k-points, 1 k-point for the optics, 101 empty bands): 38 s on 16 vCPUs (Intel Xeon).", "Together these used 39 vCPU-minutes."]}}